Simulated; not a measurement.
{"formula": "Sr3Ag2Al9", "space_group": "Immm", "property": "Bader charges", "method": {"name": "r²SCAN, with Bader's analysis of the density", "program": "our DFT code", "known_error": "In our tests on over 100 crystals, our DFT code's and VASP's mean charges of an element differed by 0.01 e in the median, and by about 0.3 e at most, in perchlorates, where our DFT code's match a calculation with all the electrons."}, "notes": ["Sites are numbered by element in the order of the structure's list, and are given only where an element's atoms differ by 0.05 e or more.", "A Bader charge is not an oxidation state: in a salt it's usually smaller, and in an alloy it also counts how the atoms share the space.", "Our own script averages the atoms' charges, and gives any maximum of the density on a bond between two like atoms of a non-metal or metalloid to those atoms.", "Electrons between the atoms, as in an electride, count as an atom's unless the density has a maximum there."], "structure": {"cell": {"a": 4.541, "b": 10.059, "c": 13.256}, "sites": [["Sr", "2a", 0, 0, 0], ["Sr", "4i", 0, 0, 0.3012], ["Ag", "4h", 0, 0.1961, 0.5], ["Al", "2d", 0.5, 0, 0.5], ["Al", "8l", 0, 0.2797, 0.1387], ["Al", "8l", 0, 0.3628, 0.3406]], "relaxed_in": "r²SCAN", "starting_structure": "a calculated one from the Alexandria database"}, "values": {"mean_charges_e": {"Sr": 1.27, "Ag": -1.04, "Al": -0.19}, "charges_of_unlike_sites_e": {"Al1": 0.0, "Al2": -0.22, "Al3": -0.21}, "mean_basin_volumes_Å3": {"Sr": 18.7, "Ag": 25.7, "Al": 21.7}}, "ground_state": {"method": "r²SCAN", "program": "our DFT code", "energy_above_hull_meV_per_atom": 55, "magnetic_order": "none"}, "run_times": {"this_property": ["Our DFT code, r²SCAN single point with Bader charges (14 atoms, 288 k-points): 10 s on 16 vCPUs (AMD EPYC)."]}}